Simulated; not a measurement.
{"formula": "MgCo2SbO6", "space_group": "R3", "property": "orbital make-up of the electronic states", "method": {"name": "r²SCAN+U (U = 2.3 eV on Co), with Löwdin's projections of the states", "program": "our DFT code", "known_error": "In our tests on eleven compounds of Cr to Ni, VASP's U, which acts on other orbitals than our DFT code's, gave the d states 1 to 9 points more of the valence edge, in one made the lowest empty state another band's, and moved the d states' centre up by up to 0.4 eV and the anion's p down by up to 0.6 in the five where those were compared, while another choice of orbitals often changes a share by 10 to 60% of itself."}, "notes": ["Our DFT code projects the states on free atoms' orbitals, made orthogonal by Löwdin's method, and our own script averages over energy, so counts and shares are approximate.", "A shell's centre is the mean energy of the middle 80% of its filled states, over all its element's atoms, and its marks are the means around their 10% and 90% points. Its count includes its share of the bonds, so a formally empty shell has one too.", "What a shell has below the lowest energy that is counted, as in the 2s bands of N, O and F, is left out, so its count can be short.", "Energies are from the valence-band top, and states are counted down to −12 eV, or −17 for Sb 5s. A shell may have gaps between its marks, so its centre is a mean and needn't be a level. Weight in a distant band can pull a mark far out, and the centre too.", "The U lowers the filled states of the shell that it acts on and raises the empty ones, so these figures depend on its size.", "The shares of the highest filled and the lowest empty state are means over any states that are degenerate with them. Those within 0.3 eV can differ, since a flatter band nearby can outweigh that state.", "The rest of the states lies in shells that aren't named, such as most elements' outer s, or in no orbital, as between the atoms. Most metals' empty p shells aren't projected on, so their neighbours' counts and shares take in part of that weight.", "These states are calculated without spin–orbit coupling, which would split Sb 5p.", "The remaining notes are on the crystal's structure and ground state.", "In our tests on oxides, the gap in r²SCAN with a U missed measured ones by 0.5 eV on average, and was about as often too wide as too narrow.", "r²SCAN+U can choose the wrong magnetic order, or give one to a crystal that really has none."], "caution": "The crystal's structure or ground state is in some doubt; see the notes after the results.", "values": {"filled_shells": {"Co 3d": {"electrons_per_atom": 7.2, "centre_eV": -2.37, "lower_mark_eV": -5.1, "upper_mark_eV": -0.4}, "Sb 5s": {"electrons_per_atom": 0.7, "centre_eV": -8.32, "lower_mark_eV": -8.7, "upper_mark_eV": -4.7}, "Sb 5p": {"electrons_per_atom": 1.0, "centre_eV": -5.24, "lower_mark_eV": -6.3, "upper_mark_eV": -2.5}, "O 2p": {"electrons_per_atom": 5.1, "centre_eV": -3.17, "lower_mark_eV": -6.0, "upper_mark_eV": -0.9}}, "shares_within_0.3_eV_of_the_valence_band_top_percent": {"Co 3d": 58, "O 2p": 40, "the rest": 2}, "shares_within_0.3_eV_of_the_conduction_band_bottom_percent": {"Co 3d": 70, "O 2p": 22, "Sb 5p": 2, "Sb 5s": 1, "the rest": 6}, "shares_of_the_highest_filled_state_percent": {"O 2p": 63, "Co 3d": 34, "the rest": 2}, "shares_of_the_lowest_empty_state_percent": {"Co 3d": 68, "O 2p": 21, "Sb 5p": 2, "the rest": 9}, "other_spins_edge_below_the_valence_band_top_eV": 0.13, "other_spins_edge_above_the_conduction_band_bottom_eV": 0.11, "top_and_bottom_have_opposite_spins": false}, "structure": {"cell": {"a": 5.066, "c": 13.924}, "sites": [["Mg", "3a", 0, 0, 0], ["Co", "3a", 0, 0, 0.2], ["Co", "3a", 0, 0, 0.7202], ["Sb", "3a", 0, 0, 0.5146], ["O", "9b", 0.0148, 0.305, 0.1126], ["O", "9b", 0.0342, 0.6883, 0.2702]], "relaxed_in": "r²SCAN+U (U = 2.3 eV on Co)", "starting_structure": "a calculated one from the Alexandria database"}, "ground_state": {"method": "r²SCAN+U", "program": "our DFT code", "energy_above_hull_meV_per_atom": 33, "magnetic_order": "ferromagnetic"}, "notes_on_the_results": {"notes": ["The remaining notes are on the crystal's structure and ground state.", "The electrons with a U may settle in several states, and this is the lowest that a search found in this cell."]}, "run_times": {"this_property": ["Our DFT code, r²SCAN+U single point with density of states (10 atoms, 6×6×6 k-mesh, 13×13×13 k-mesh for the density of states, spin-polarised): 48 s on 16 vCPUs (AMD EPYC)."]}}